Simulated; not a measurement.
{"formula": "Rb2CdGeI6", "space_group": "R-3", "property": "Bader charges", "method": {"name": "r²SCAN+rVV10, with Bader's analysis of the density", "program": "our DFT code", "known_error": "In our tests on over 100 crystals, our DFT code's and VASP's mean charges of an element differed by 0.01 e in the median, and by about 0.3 e at most, in perchlorates, where our DFT code's match a calculation with all the electrons."}, "notes": ["A Bader charge is not an oxidation state: in a salt it's usually smaller, and in an alloy it also counts how the atoms share the space.", "Our own script averages the atoms' charges, and gives any maximum of the density on a bond between two like atoms of a non-metal or metalloid to those atoms.", "The values leave out spin–orbit coupling.", "The remaining notes are on the crystal's structure and ground state.", "The gap of a halide in r²SCAN+rVV10 is typically 25 to 35% too narrow, by our tests."], "values": {"mean_charges_e": {"Rb": 0.85, "Cd": 0.89, "Ge": 0.78, "I": -0.56}, "mean_basin_volumes_Å3": {"Rb": 31.7, "Cd": 18.7, "Ge": 18.9, "I": 49.6}}, "structure": {"cell": {"a": 8.356, "c": 19.758}, "sites": [["Rb", "6c", 0, 0, 0.2502], ["Cd", "3a", 0, 0, 0], ["Ge", "3b", 0, 0, 0.5], ["I", "18f", 0.0005, 0.435, 0.2499]], "relaxed_in": "r²SCAN+rVV10", "starting_structure": "a calculated one from the Alexandria database"}, "ground_state": {"method": "r²SCAN+rVV10", "program": "our DFT code", "energy_above_hull_meV_per_atom": 48, "magnetic_order": "none"}, "notes_on_the_results": {"notes": ["The remaining notes are on the crystal's structure and ground state.", "The crystal's relaxation began in space group R3 with 10 atoms in the primitive cell, and ended within 0.03 Å of the higher symmetry of space group R-3."]}, "run_times": {"this_property": ["Our DFT code, r²SCAN+rVV10 single point with Bader charges (10 atoms, 98 k-points): 87 s on 4 vCPUs (Intel Xeon)."]}}